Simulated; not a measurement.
{"series": "Sn through sheets with a six-atom hole (one ring)", "what_changes": "the sheet", "about": "These values are gathered from the members' own records, and the series may have further members that aren't given here. A pair of members is compared in the methods that have both. The methods disagree on it if two put it in opposite orders, each by more than any stated margin, and it's otherwise too close to tell if one is within that margin. Signs are counted likewise. A percentage is null where the mean size is within the margin. Agreement between methods doesn't show that they're right.", "quantities": [{"quantity": "the barrier for one neutral atom to pass through, from where it lands on the upper face (0 where it falls into the opening; a low one can hide a deep trap, as it leaves out the energy to get away), in eV", "methods_and_checks": ["Plane-wave PAW DFT in our DFT code, on a neutral, free-standing sheet. r²SCAN+rVV10 (in TaS₂ and NbS₂, rev-vdW-DF2) relaxed the minima and paths, which the learned potential PET-MAD-S 1.6 proposed, and the other functionals are single points at its structures. The barriers are unchecked, as we found no measured one for a metal's passage through a known opening. Against related measurements, mostly on supported sheets or bulk crystals, r²SCAN+rVV10 missed two of our marks. Taking a top under the free atom's energy plus 0.3 eV as passable, it gave 4 of 5 reported outcomes (3 of them inferred with DFT's help), but not the only one that was blocked, Au at bilayer silica. For K on graphene it gave a binding 46% (0.46 eV) stronger, and a height just over 7% lower, than those on graphite, against marks of 25% and 7%. It met our marks on 6 bond lengths in graphene's holes (1.2% off on average; 4 are EXAFS fits of N-doped carbon powders) and on adatoms' sites and magnetism (5 of 6 right, but not Co's site). The search can miss a lower path or minimum. A second one, with other random starts and twice the effort, moved 5 of 58 random cases' barriers by over 0.1 eV: one down by 0.4 eV (53%), and four up by 8 to 14%. Another learned potential led DFT to a barrier over 0.1 eV lower in 2 of 27 (by 4 to 5%), and to such a deeper minimum in 1 of 28 (by 7% of its binding). Cells about twice as large moved 10 barriers by 0.05 eV on average (1.5% of their mean, but 45% of the smallest), and their binding energies by up to 7%, though the cases that depend most on the k-mesh weren't among them. In 4 cases VASP, on the same structures, differed by up to 0.02 eV in the barrier (at most 8%) and up to 0.13 eV in the binding energy (29% of that one)."], "members": [{"member": "graphene", "note": "From above the atom relaxes as far as it does from below, so no barrier was found on the way in. What holds it back is the depth of its minimum. In r²SCAN+rVV10 the opening holds the atom 5.5 eV more tightly than the perfect sheet does, so getting away costs more than passing.", "r²SCAN+rVV10": 0.0}, {"member": "monolayer h-BN", "note": "A negative barrier means that those single points put the top's structure under the landing's, so that they show no barrier at that structure. In r²SCAN+rVV10 the opening holds the atom 5.0 eV more tightly than the perfect sheet does, so getting away costs more than passing.", "r²SCAN+rVV10": 0.01, "HSE06+rVV10": -0.02, "rev-vdW-DF2": 0.03, "RPBE": 0.06}]}, {"quantity": "the atom's binding energy in the deepest minimum that was found at the opening with the sheet's atoms in their places, from the free atom (positive where it binds), in eV", "methods_and_checks": ["Plane-wave PAW DFT in our DFT code, on a neutral, free-standing sheet. r²SCAN+rVV10 (in TaS₂ and NbS₂, rev-vdW-DF2) relaxed the minima and paths, which the learned potential PET-MAD-S 1.6 proposed, and the other functionals are single points at its structures. The barriers are unchecked, as we found no measured one for a metal's passage through a known opening. Against related measurements, mostly on supported sheets or bulk crystals, r²SCAN+rVV10 missed two of our marks. Taking a top under the free atom's energy plus 0.3 eV as passable, it gave 4 of 5 reported outcomes (3 of them inferred with DFT's help), but not the only one that was blocked, Au at bilayer silica. For K on graphene it gave a binding 46% (0.46 eV) stronger, and a height just over 7% lower, than those on graphite, against marks of 25% and 7%. It met our marks on 6 bond lengths in graphene's holes (1.2% off on average; 4 are EXAFS fits of N-doped carbon powders) and on adatoms' sites and magnetism (5 of 6 right, but not Co's site). The search can miss a lower path or minimum. A second one, with other random starts and twice the effort, moved 5 of 58 random cases' barriers by over 0.1 eV: one down by 0.4 eV (53%), and four up by 8 to 14%. Another learned potential led DFT to a barrier over 0.1 eV lower in 2 of 27 (by 4 to 5%), and to such a deeper minimum in 1 of 28 (by 7% of its binding). Cells about twice as large moved 10 barriers by 0.05 eV on average (1.5% of their mean, but 45% of the smallest), and their binding energies by up to 7%, though the cases that depend most on the k-mesh weren't among them. In 4 cases VASP, on the same structures, differed by up to 0.02 eV in the barrier (at most 8%) and up to 0.13 eV in the binding energy (29% of that one)."], "members": [{"member": "graphene", "r²SCAN+rVV10": 5.97, "HSE06+rVV10": 6.25, "rev-vdW-DF2": 6.38, "RPBE": 5.55}, {"member": "monolayer h-BN", "r²SCAN+rVV10": 5.61, "HSE06+rVV10": 5.69, "rev-vdW-DF2": 5.62, "RPBE": 4.98}], "agreement": {"margin": 0.1, "all methods": {"on_each_member's_sign": {"agree": 2, "disagree": 0}, "on_each_pair's_order": {"agree": 1, "disagree": 0}}, "HSE06+rVV10 against r²SCAN+rVV10": {"on_each_member's_sign": {"agree": 2, "disagree": 0}, "on_each_pair's_order": {"agree": 1, "disagree": 0}, "mean_difference": 0.18, "mean_absolute_difference_as_percent_of_the_mean_size": 3.1, "mean_absolute_difference_in_changes_between_members_as_percent_of_their_mean_size": 55.6}, "rev-vdW-DF2 against r²SCAN+rVV10": {"on_each_member's_sign": {"agree": 2, "disagree": 0}, "on_each_pair's_order": {"agree": 1, "disagree": 0}, "mean_difference": 0.21, "mean_absolute_difference_as_percent_of_the_mean_size": 3.6, "mean_absolute_difference_in_changes_between_members_as_percent_of_their_mean_size": 111.1}, "RPBE against r²SCAN+rVV10": {"on_each_member's_sign": {"agree": 2, "disagree": 0}, "on_each_pair's_order": {"agree": 1, "disagree": 0}, "mean_difference": -0.525, "mean_absolute_difference_as_percent_of_the_mean_size": 9.1, "mean_absolute_difference_in_changes_between_members_as_percent_of_their_mean_size": 58.3}}}]}